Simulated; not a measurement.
{"formula": "SrZn2Sn2", "space_group": "P4/nmm", "property": "plasma frequency and Fermi velocity", "method": {"name": "r²SCAN", "program": "The DFT code and BoltzTraP2 26.3.1", "known_error": "In our tests on 28 metals, its plasma frequencies missed the measured ones by 13% in the median and were mostly too high, most of all in the magnets Fe and FeSn, at 1.7 and 2.6 times the measured."}, "notes": ["The sums over the Fermi surface are at 300 K, without spin–orbit coupling. The plasma frequency is Drude's, unscreened. All electrons are taken to have one mean free path λ, which isn't calculated. Correlations that make electrons heavier are left out."], "caution": "Some of these results are doubtful; see the notes after them.", "structure": {"origin_choice": 2, "cell": {"a": 4.645, "c": 11.29}, "sites": [["Sr", "2c", 0.25, 0.25, 0.2433], ["Zn", "2a", 0.75, 0.25, 0], ["Zn", "2c", 0.25, 0.25, 0.637], ["Sn", "2b", 0.75, 0.25, 0.5], ["Sn", "2c", 0.25, 0.25, 0.8687]], "relaxed_in": "r²SCAN", "starting_structure": "a calculated one from the Alexandria database"}, "values": {"plasma_frequency_eV": 4.99, "rms_fermi_velocity_1e5_m_per_s": 10.8, "resistivity_times_mean_free_path_1e-16_ohm_m2": 23.1, "lowest_plasma_frequency_eV": 1.63, "highest_plasma_frequency_eV": 6.01, "resistivity_times_mean_free_path_along_best_axis_1e-16_ohm_m2": 16.3, "resistivity_times_mean_free_path_along_worst_axis_1e-16_ohm_m2": 139}, "ground_state": {"method": "r²SCAN", "program": "dft", "energy_above_hull_meV_per_atom": 0, "magnetic_order": "none"}, "notes_on_the_results": {"notes": ["The plasma frequency is 6.01 eV in the ab plane and 1.63 along c, with a root mean square of 4.99. On their own k-mesh, these sums have 0.20 states per eV and atom at the Fermi level.", "The resistivity times λ is 16.3 × 10⁻¹⁶ Ω m² in the ab plane and 139 along c, with a harmonic mean of 23.1.", "A check of the slopes at some points suggests that the interpolation makes the plasma frequency about 4% too high."]}, "run_times": {"this_property": ["r²SCAN single point with band energies (10 atoms, 196 k-points, bands at 40 k-points): 20 s on 4 vCPUs (AMD EPYC).", "r²SCAN single point with band energies, 16 runs (10 atoms, 196 k-points): from 9 s (bands at 92 k-points) to 68 s (bands at 2,523 k-points) on 16 vCPUs (AMD EPYC), summing to 8.7 min.", "BoltzTraP2, band interpolation and Boltzmann transport, 5 runs (10 atoms, 5 bands): from 4 s (40 irreducible k-points) to 16 s (1,386 irreducible k-points) on 4 vCPUs (AMD EPYC), summing to 44 s.", "BoltzTraP2, band interpolation and Boltzmann transport, 2 runs (10 atoms, 5 bands): 69 s (3,705 irreducible k-points) and 12 min (10,092 irreducible k-points) on 32 vCPUs (AMD EPYC).", "Together these used 9.3 vCPU-hours."]}}